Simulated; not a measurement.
{"series": "On MgCl₂(10-14), one Mg atom takes one CF₃COO after another", "what_changes": "their number", "about": "These values are gathered from the members' own records, and the series may have further members that aren't given here. A pair of members is compared in the methods that have both. The methods disagree on it if two put it in opposite orders, each by more than any stated margin, and it's otherwise too close to tell if one is within that margin. Signs are counted likewise. A percentage is null where the mean size is within the margin. Agreement between methods doesn't show that they're right.", "quantities": [{"quantity": "the energy to take up the last ligand from its acid, in eV", "methods_and_checks": ["A model of a step in thermal atomic layer etching. Materials and reagents are varied systematically, so this pair needn't be a known or workable etch. Each value is the energy of its equation's right side less the left, so a large positive one is a very unfavourable step. What isn't in square brackets is a gas. Each gas is the one written molecule, though some would condense or form dimers, as those of Al and Ga do strongly. Plane-wave PAW DFT, with no zero-point terms. Learned potentials proposed the structures, r²SCAN+rVV10 converged them, and any other method is a single point on those. RPBE has no dispersion term, so can put a state that dispersion binds, as it does a large adsorbed molecule, far too high. This sort missed our check against the temperatures at which chlorosilanes and TiCl₄ begin to etch fluoride powders, which tests only an order. Over 17 cases, the energy of an atom's whole removal from one flat face in r²SCAN+rVV10 put 28 of 38 like pairs (74%) in the measured order, where the mark was 75% and chance gives 50%. Those cases rest on seven slabs, and no other ligand or sort of surface was tested. With two or more ligands on the atom, one search alone can miss a far lower form. "], "members": [{"member": "1", "note": "[surface] + CF₃COOH → [Mg with 1 CF₃COO] + HCl.", "r²SCAN+rVV10": -0.23, "HSE06-D3(BJ)": -0.01, "rev-vdW-DF2": -0.11, "ωB97M-V": -0.2}, {"member": "2", "note": "[Mg with 1 CF₃COO] + CF₃COOH → [Mg with 2 CF₃COO] + HCl.", "r²SCAN+rVV10": -0.18, "HSE06-D3(BJ)": -0.07, "rev-vdW-DF2": -0.11, "RPBE": 0.28, "ωB97M-V": -0.15}]}, {"quantity": "the energy for the atom to leave with its ligands, in eV", "methods_and_checks": ["A model of a step in thermal atomic layer etching. Materials and reagents are varied systematically, so this pair needn't be a known or workable etch. Each value is the energy of its equation's right side less the left, so a large positive one is a very unfavourable step. What isn't in square brackets is a gas. Each gas is the one written molecule, though some would condense or form dimers, as those of Al and Ga do strongly. Plane-wave PAW DFT, with no zero-point terms. Learned potentials proposed the structures, r²SCAN+rVV10 converged them, and any other method is a single point on those. RPBE has no dispersion term, so can put a state that dispersion binds, as it does a large adsorbed molecule, far too high. This sort missed our check against the temperatures at which chlorosilanes and TiCl₄ begin to etch fluoride powders, which tests only an order. Over 17 cases, the energy of an atom's whole removal from one flat face in r²SCAN+rVV10 put 28 of 38 like pairs (74%) in the measured order, where the mark was 75% and chance gives 50%. Those cases rest on seven slabs, and no other ligand or sort of surface was tested. With two or more ligands on the atom, one search alone can miss a far lower form. "], "members": [{"member": "1", "note": "[Mg with 1 CF₃COO] → [vacancy] + MgCl(CF₃COO).", "r²SCAN+rVV10": 3.38, "HSE06-D3(BJ)": 3.31, "rev-vdW-DF2": 2.95, "RPBE": 1.39, "ωB97M-V": 3.38}, {"member": "2", "note": "[Mg with 2 CF₃COO] → [vacancy] + Mg(CF₃COO)₂.", "r²SCAN+rVV10": 3.27, "HSE06-D3(BJ)": 3.13, "rev-vdW-DF2": 2.78, "RPBE": 0.92, "ωB97M-V": 3.27}], "agreement": {"margin": 0.03, "all methods but RPBE": {"on_each_member's_sign": {"agree": 2, "disagree": 0}, "on_each_pair's_order": {"agree": 1, "disagree": 0}}, "all methods": {"on_each_member's_sign": {"agree": 2, "disagree": 0}, "on_each_pair's_order": {"agree": 1, "disagree": 0}}, "HSE06-D3(BJ) against r²SCAN+rVV10": {"on_each_member's_sign": {"agree": 2, "disagree": 0}, "on_each_pair's_order": {"agree": 1, "disagree": 0}, "mean_difference": -0.105, "mean_absolute_difference_as_percent_of_the_mean_size": 3.2, "mean_absolute_difference_in_changes_between_members_as_percent_of_their_mean_size": 63.6}, "rev-vdW-DF2 against r²SCAN+rVV10": {"on_each_member's_sign": {"agree": 2, "disagree": 0}, "on_each_pair's_order": {"agree": 1, "disagree": 0}, "mean_difference": -0.46, "mean_absolute_difference_as_percent_of_the_mean_size": 13.8, "mean_absolute_difference_in_changes_between_members_as_percent_of_their_mean_size": 54.5}, "ωB97M-V against r²SCAN+rVV10": {"on_each_member's_sign": {"agree": 2, "disagree": 0}, "on_each_pair's_order": {"agree": 1, "disagree": 0}, "mean_difference": 0.0, "mean_absolute_difference_as_percent_of_the_mean_size": 0.0, "mean_absolute_difference_in_changes_between_members_as_percent_of_their_mean_size": 0.0}, "RPBE against r²SCAN+rVV10": {"on_each_member's_sign": {"agree": 2, "disagree": 0}, "on_each_pair's_order": {"agree": 1, "disagree": 0}, "mean_difference": -2.17, "mean_absolute_difference_as_percent_of_the_mean_size": 65.3, "mean_absolute_difference_in_changes_between_members_as_percent_of_their_mean_size": 327.3}}}, {"quantity": "the energy of the whole removal from this site, in eV", "methods_and_checks": ["A model of a step in thermal atomic layer etching. Materials and reagents are varied systematically, so this pair needn't be a known or workable etch. Each value is the energy of its equation's right side less the left, so a large positive one is a very unfavourable step. What isn't in square brackets is a gas. Each gas is the one written molecule, though some would condense or form dimers, as those of Al and Ga do strongly. Plane-wave PAW DFT, with no zero-point terms. Learned potentials proposed the structures, r²SCAN+rVV10 converged them, and any other method is a single point on those. RPBE has no dispersion term, so can put a state that dispersion binds, as it does a large adsorbed molecule, far too high. This sort missed our check against the temperatures at which chlorosilanes and TiCl₄ begin to etch fluoride powders, which tests only an order. Over 17 cases, the energy of an atom's whole removal from one flat face in r²SCAN+rVV10 put 28 of 38 like pairs (74%) in the measured order, where the mark was 75% and chance gives 50%. Those cases rest on seven slabs, and no other ligand or sort of surface was tested. With two or more ligands on the atom, one search alone can miss a far lower form. "], "members": [{"member": "1", "note": "[surface] + CF₃COOH → [vacancy] + MgCl(CF₃COO) + HCl.", "r²SCAN+rVV10": 3.15, "HSE06-D3(BJ)": 3.29, "rev-vdW-DF2": 2.84, "RPBE": 1.84, "ωB97M-V": 3.18}, {"member": "2", "note": "[surface] + 2 CF₃COOH → [vacancy] + Mg(CF₃COO)₂ + 2 HCl.", "r²SCAN+rVV10": 2.86, "HSE06-D3(BJ)": 3.05, "rev-vdW-DF2": 2.56, "RPBE": 1.64, "ωB97M-V": 2.92}], "agreement": {"margin": 0.03, "all methods but RPBE": {"on_each_member's_sign": {"agree": 2, "disagree": 0}, "on_each_pair's_order": {"agree": 1, "disagree": 0}}, "all methods": {"on_each_member's_sign": {"agree": 2, "disagree": 0}, "on_each_pair's_order": {"agree": 1, "disagree": 0}}, "HSE06-D3(BJ) against r²SCAN+rVV10": {"on_each_member's_sign": {"agree": 2, "disagree": 0}, "on_each_pair's_order": {"agree": 1, "disagree": 0}, "mean_difference": 0.165, "mean_absolute_difference_as_percent_of_the_mean_size": 5.5, "mean_absolute_difference_in_changes_between_members_as_percent_of_their_mean_size": 17.2}, "rev-vdW-DF2 against r²SCAN+rVV10": {"on_each_member's_sign": {"agree": 2, "disagree": 0}, "on_each_pair's_order": {"agree": 1, "disagree": 0}, "mean_difference": -0.305, "mean_absolute_difference_as_percent_of_the_mean_size": 10.1, "mean_absolute_difference_in_changes_between_members_as_percent_of_their_mean_size": 3.4}, "ωB97M-V against r²SCAN+rVV10": {"on_each_member's_sign": {"agree": 2, "disagree": 0}, "on_each_pair's_order": {"agree": 1, "disagree": 0}, "mean_difference": 0.045, "mean_absolute_difference_as_percent_of_the_mean_size": 1.5, "mean_absolute_difference_in_changes_between_members_as_percent_of_their_mean_size": 10.3}, "RPBE against r²SCAN+rVV10": {"on_each_member's_sign": {"agree": 2, "disagree": 0}, "on_each_pair's_order": {"agree": 1, "disagree": 0}, "mean_difference": -1.26, "mean_absolute_difference_as_percent_of_the_mean_size": 42.1, "mean_absolute_difference_in_changes_between_members_as_percent_of_their_mean_size": 31.0}}}, {"quantity": "the energy of the whole removal from the bulk crystal, in eV", "methods_and_checks": ["A model of a step in thermal atomic layer etching. Materials and reagents are varied systematically, so this pair needn't be a known or workable etch. Each value is the energy of its equation's right side less the left, so a large positive one is a very unfavourable step. What isn't in square brackets is a gas. Each gas is the one written molecule, though some would condense or form dimers, as those of Al and Ga do strongly. Plane-wave PAW DFT, with no zero-point terms. Learned potentials proposed the structures, r²SCAN+rVV10 converged them, and any other method is a single point on those. RPBE has no dispersion term, so can put a state that dispersion binds, as it does a large adsorbed molecule, far too high. This sort missed our check against the temperatures at which chlorosilanes and TiCl₄ begin to etch fluoride powders, which tests only an order. Over 17 cases, the energy of an atom's whole removal from one flat face in r²SCAN+rVV10 put 28 of 38 like pairs (74%) in the measured order, where the mark was 75% and chance gives 50%. Those cases rest on seven slabs, and no other ligand or sort of surface was tested. With two or more ligands on the atom, one search alone can miss a far lower form. "], "members": [{"member": "1", "note": "[Mg's share of the crystal] + CF₃COOH → MgCl(CF₃COO) + HCl.", "r²SCAN+rVV10": 2.47, "HSE06-D3(BJ)": 2.6, "rev-vdW-DF2": 2.19, "RPBE": 1.38, "ωB97M-V": 2.49}, {"member": "2", "note": "[Mg's share of the crystal] + 2 CF₃COOH → Mg(CF₃COO)₂ + 2 HCl.", "r²SCAN+rVV10": 2.18, "HSE06-D3(BJ)": 2.36, "rev-vdW-DF2": 1.91, "RPBE": 1.19, "ωB97M-V": 2.23}], "agreement": {"margin": 0.03, "all methods but RPBE": {"on_each_member's_sign": {"agree": 2, "disagree": 0}, "on_each_pair's_order": {"agree": 1, "disagree": 0}}, "all methods": {"on_each_member's_sign": {"agree": 2, "disagree": 0}, "on_each_pair's_order": {"agree": 1, "disagree": 0}}, "HSE06-D3(BJ) against r²SCAN+rVV10": {"on_each_member's_sign": {"agree": 2, "disagree": 0}, "on_each_pair's_order": {"agree": 1, "disagree": 0}, "mean_difference": 0.155, "mean_absolute_difference_as_percent_of_the_mean_size": 6.7, "mean_absolute_difference_in_changes_between_members_as_percent_of_their_mean_size": 17.2}, "rev-vdW-DF2 against r²SCAN+rVV10": {"on_each_member's_sign": {"agree": 2, "disagree": 0}, "on_each_pair's_order": {"agree": 1, "disagree": 0}, "mean_difference": -0.275, "mean_absolute_difference_as_percent_of_the_mean_size": 11.8, "mean_absolute_difference_in_changes_between_members_as_percent_of_their_mean_size": 3.4}, "ωB97M-V against r²SCAN+rVV10": {"on_each_member's_sign": {"agree": 2, "disagree": 0}, "on_each_pair's_order": {"agree": 1, "disagree": 0}, "mean_difference": 0.035, "mean_absolute_difference_as_percent_of_the_mean_size": 1.5, "mean_absolute_difference_in_changes_between_members_as_percent_of_their_mean_size": 10.3}, "RPBE against r²SCAN+rVV10": {"on_each_member's_sign": {"agree": 2, "disagree": 0}, "on_each_pair's_order": {"agree": 1, "disagree": 0}, "mean_difference": -1.04, "mean_absolute_difference_as_percent_of_the_mean_size": 44.7, "mean_absolute_difference_in_changes_between_members_as_percent_of_their_mean_size": 34.5}}}]}